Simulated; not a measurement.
{"formula": "K2Sm2PaSe6", "space_group": "C2/m", "property": "magnetic ground state among collinear orders", "method": {"name": "r²SCAN+rVV10", "program": "our DFT code", "known_error": "On compounds of Ce, Yb and the actinides in our tests, it told rightly whether a magnet has a net moment or is an antiferromagnet in 29 of 41, and gave moments to 30 of 43 that have no magnetic order. Its competing phases and elements may have used any of our builds. Put on one zero, their energies agreed within 0.13 meV per atom in nine of ten, but about one magnetic run in fifty ended in another state."}, "notes": ["The moments are spins alone, and a site's is that within a sphere whose radius is about 0.4 of its atom's shortest bond.", "The values with spin–orbit coupling rest on a further run, with no atom moved and the spins started along c. All the others leave it out. That run, and the one without it on the same k-points, are VASP's in r²SCAN, since our DFT code can't add it with our PAW files that hold 4f electrons in the core. VASP's hold them there too.", "Few compounds of Pa have been made, so a missing competing phase is likelier than usual.", "Sm is calculated as trivalent, with its 4f electrons held in the core, so their moment and levels are left out. Its PAW file is pslibrary's, regenerated with an added f projector that was set by agreement with VASP.", "Sm's empty 4f level may really lie below the conduction band, and narrow the gap.", "A partly filled 5f shell has several states in r²SCAN, and a calculation can end in one that is up to 0.1 eV per atom above the lowest, with another gap and another ranking of the magnetic orders.", "The moments on protactinium are the spins alone, without the orbital moment, which opposes the spin and is usually as large or larger. The real moments on protactinium, and their order, may be quite different, or they may vanish.", "r²SCAN puts the filled 5f levels of protactinium too high and the empty ones too low, so the real gap may be much wider than r²SCAN's.", "The ground state's values with spin–orbit coupling are our DFT code's without it, plus the changes that VASP finds in r²SCAN, since our DFT code can't add it with our PAW files that hold 4f electrons in the core."], "caution": "Some of these results are doubtful; see the notes after them.", "structure": {"cell": {"a": 7.315, "b": 12.631, "c": 8.038, "beta": 107.85}, "sites": [["K", "4g", 0, 0.1685, 0], ["Sm", "4h", 0, 0.3338, 0.5], ["Pa", "2c", 0, 0, 0.5], ["Se", "4i", 0.2566, 0, 0.2927], ["Se", "8j", 0.2335, 0.164, 0.7075]], "relaxed_in": "r²SCAN+rVV10", "starting_structure": "a calculated one from the Alexandria database"}, "values": {"magnetic_order_without_4f_moments": "ferromagnetic", "kind_of_order_is_decided_in_this_method": false, "net_moment_without_4f_moments_μB_per_formula_unit": 1.0, "magnetisation_without_4f_moments_T": 0.033, "site_moments_without_4f_moments_μB": {"Pa": 0.96}, "with_spin_orbit": {"sizes_of_spin_moments_without_4f_moments_μB": {"Pa": 0.93}, "net_spin_moment_without_4f_moments_μB_per_formula_unit": 0.95}, "without_it_on_the_same_k_points": {"sizes_of_spin_moments_without_4f_moments_μB": {"Pa": 0.97}, "net_spin_moment_without_4f_moments_μB_per_formula_unit": 1.0}, "list_of_orders": [{"order": "parallel spins", "energy_meV_per_magnetic_atom": 0}, {"order": "spins opposed in none of the Pa–Pa pairs at 7.30 Å and all at 8.04 Å", "energy_meV_per_magnetic_atom": 0.0}, {"order": "spins opposed in half of the Pa–Pa pairs at 7.30 Å and none at 8.04 Å", "energy_meV_per_magnetic_atom": 1.9}, {"order": "spins opposed in half of the Pa–Pa pairs at 7.30 Å and all at 8.04 Å", "energy_meV_per_magnetic_atom": 1.9}, {"order": "spins opposed in all of the Pa–Pa pairs at 7.30 Å and none at 8.04 Å", "energy_meV_per_magnetic_atom": 2.1}]}, "ground_state": {"method": "r²SCAN+rVV10", "program": "our DFT code", "energy_above_hull_meV_per_atom": 17}, "notes_on_the_results": {"notes": ["By their coarse meshes of k-points, the list's energies can be several meV off.", "The magnetic order is undecided, since the lowest states are too close to rank with confidence. One of them has opposed spins and no net moment, and the values are for another.", "This is the lowest state found from seven collinear starts. The list's distances and energies, per Pa, are from rougher runs with fewer k-points, on the structure relaxed from parallel spins. With the full k-points, and relaxed only where that promised a gain, the best other state lies within 0.1 meV per Pa of it. In the rougher runs, an opposed order at +2.2 meV per Pa has a gap in r²SCAN+rVV10 that is 0.06 eV wider than parallel spins'. The list leaves out further states, from +2.2 up."]}}